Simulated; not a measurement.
{"formula": "EuCuScSe2S", "space_group": "Cmcm", "property": "band gap", "method": {"name": "HSE06, without phonons or spin–orbit coupling", "program": "our DFT code", "known_error": "In our tests on three rock-salt chalcogenides of divalent europium, HSE06's gap was 1 to 1.5 eV narrower than the measured one, and we have no test on its other compounds."}, "notes": ["The least direct gap is taken within one spin.", "With divalent europium this gap depends on the code: VASP's is usually about 0.3 eV narrower than our DFT code's.", "HSE06 with spin–orbit coupling isn't set up here for magnets.", "Coordinates of k are in the reciprocal axes of the conventional cell.", "The remaining notes are on the crystal's structure and ground state.", "r²SCAN can make the volume of a compound of divalent Eu 5% too small.", "r²SCAN puts europium's filled 4f states too high, so the real gap may be much wider than r²SCAN's.", "r²SCAN can choose the wrong magnetic order, or give one to a crystal that really has none."], "caution": "The crystal's structure or ground state is in some doubt; see the notes after the results.", "structure": {"cell": {"a": 3.912, "b": 13.081, "c": 9.868}, "sites": [["Eu", "4c", 0, 0.2599, 0.25], ["Cu", "4c", 0, 0.5238, 0.25], ["Sc", "4a", 0, 0, 0], ["Se", "8f", 0, 0.3609, 0.558], ["S", "4c", 0, 0.9286, 0.25]], "relaxed_in": "r²SCAN", "starting_structure": "a calculated one from the Open Quantum Materials Database"}, "values": {"band_gap_eV": 1.17, "gap_type": "indirect", "valence_top_at": "Γ", "conduction_bottom_at": "zone-boundary point k = (0, 1, 0)", "least_direct_gap_eV": 1.35, "least_direct_gap_at": "zone-boundary point k = (0, 1, 0)", "band_gap_with_spin_orbit_eV": null}, "ground_state": {"method": "r²SCAN", "program": "our DFT code", "energy_above_hull_meV_per_atom": 0, "band_gap_eV": 0.07, "magnetic_order": "ferromagnetic", "kind_of_order_is_decided_in_this_method": false}, "notes_on_the_results": {"notes": ["Both edges belong to the majority spin.", "The remaining notes are on the crystal's structure and ground state.", "The magnetic order is undecided, since the lowest states are too close to rank with confidence."]}, "run_times": {"this_property": ["Our DFT code, HSE06 single point with band energies (12 atoms, 48 k-points, bands at 3 k-points, spin-polarised): 90 s on 16 vCPUs (Intel Xeon)."]}}